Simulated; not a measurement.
{"formula": "Ag2Au9Zn", "space_group": "P4/mmm", "property": "Mössbauer parameters", "of": {"nucleus": "197Au"}, "method": {"name": "r²SCAN", "program": "dft", "known_error": "Those of linear gold(I) were 11 to 38% too small, and those of square-planar gold(III) up to 1.9 mm/s off, most of all where the measured one is near zero."}, "notes": ["Spin–orbit coupling is left out, which can move the gradients at and beside Au. In our tests it moved some heavy elements' by next to nothing, and Bi's in Bi₂Se₃ by over half."], "caution": "Some of these results are doubtful; see the notes after them.", "structure": {"cell": {"a": 4.107, "c": 12.209}, "sites": [["Ag", "2g", 0, 0, 0.3315], ["Au", "1c", 0.5, 0.5, 0], ["Au", "2e", 0, 0.5, 0.5], ["Au", "2h", 0.5, 0.5, 0.3309], ["Au", "4i", 0, 0.5, 0.1611], ["Zn", "1a", 0, 0, 0]], "relaxed_in": "r²SCAN", "starting_structure": "a calculated one from the Alexandria database"}, "values": {"sites": {"Au1": {"isomer_shift_mm_per_s": null, "quadrupole_splitting_mm_per_s": -1.0, "Vzz_1e21_V_per_m2": -9.46, "asymmetry": 0, "Vzz_axis": "along c"}, "Au2": {"isomer_shift_mm_per_s": null, "quadrupole_splitting_mm_per_s": -0.42, "Vzz_1e21_V_per_m2": -3.92, "asymmetry": 0.03, "Vzz_axis": "at right angles to c"}, "Au3": {"isomer_shift_mm_per_s": null, "quadrupole_splitting_mm_per_s": -0.36, "Vzz_1e21_V_per_m2": -3.39, "asymmetry": 0, "Vzz_axis": "along c"}, "Au4": {"isomer_shift_mm_per_s": null, "quadrupole_splitting_mm_per_s": -0.73, "Vzz_1e21_V_per_m2": -6.83, "asymmetry": 0.19, "Vzz_axis": "at right angles to c"}}}, "ground_state": {"method": "r²SCAN", "program": "dft", "energy_above_hull_meV_per_atom": 8, "magnetic_order": "none"}, "notes_on_the_results": {"notes": ["The parameters are for atoms at rest. Velocities are for the γ ray of 77.3 keV. The splitting has the sign of eQVzz, for the ground level's tabulated quadrupole moment Q of +547 mb (Stone, IAEA, INDC(NDS)-0833, 2021). A site's number counts its element's sites in the structure's order.", "At Au1 the isomer shift comes out as +0.20 mm/s.", "At Au2 the isomer shift comes out as −0.16 mm/s.", "At Au2, a coarser mesh of k-points changes the quadrupole splitting by 0.06 mm/s.", "At Au3 the isomer shift comes out as −0.22 mm/s.", "At Au4 the isomer shift comes out as +0.04 mm/s.", "By Löwdin's projections in the DFT code, Au1's d orbitals hold 9.77 electrons, and dxy + dx²−y² − (dxz + dyz)/2 − dz² is +0.01, with z along the axis of Vzz; Au2's d orbitals hold 9.78 electrons, and dxy + dx²−y² − (dxz + dyz)/2 − dz² is +0.01, with z along the axis of Vzz; Au4's d orbitals hold 9.78 electrons, and dxy + dx²−y² − (dxz + dyz)/2 − dz² is +0.01, with z along the axis of Vzz. These counts move charge from anions to cations, so they compare only between sites with like neighbours, and to about 0.03 electron. A positive imbalance makes Vzz more positive, but uneven p orbitals, which aren't counted, often outweigh it.", "The isomer shift is against a source in Pt, from the density at the nucleus by a straight line that is fitted to the measured shifts of 12 sites. It misses those by nearly a fifth of their range, so the shift isn't given as a value."]}, "run_times": {"this_property": ["r²SCAN single point with electric field gradients (12 atoms, 968 k-points): 61 s on 4 vCPUs (Intel Xeon).", "r²SCAN single point with electric field gradients on a coarser k-mesh as a check (12 atoms, 432 k-points): 49 s on 4 vCPUs (Intel Xeon).", "r²SCAN single point (12 atoms, 432 k-points): 37 s on 4 vCPUs (AMD EPYC).", "Together these used 9.8 vCPU-minutes."]}}